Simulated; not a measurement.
{"formula": "MnOsSb2O6", "space_group": "P2_1/c", "property": "Bader charges", "method": {"name": "r²SCAN+U (U = 1.7 eV on Mn), with Bader's analysis of the density", "program": "our DFT code", "known_error": "In our tests on over 100 crystals, our DFT code's and VASP's mean charges of an element differed by 0.01 e in the median, and by about 0.3 e at most, in perchlorates, where our DFT code's match a calculation with all the electrons."}, "notes": ["A Bader charge is not an oxidation state: in a salt it's usually smaller, and in an alloy it also counts how the atoms share the space.", "Our own script averages the atoms' charges, and gives any maximum of the density on a bond between two like atoms of a non-metal or metalloid to those atoms.", "The values leave out spin–orbit coupling.", "The remaining notes are on the crystal's structure and ground state.", "The magnetic orders were compared without spin–orbit coupling, which is strong on Os, and can change which is lowest.", "r²SCAN+U can choose the wrong magnetic order, or give one to a crystal that really has none."], "caution": "The crystal's structure or ground state is in some doubt; see the notes after the results.", "structure": {"cell": {"a": 5.367, "b": 6.067, "c": 9.377, "beta": 125.26}, "sites": [["Mn", "2a", 0, 0, 0], ["Os", "2d", 0.5, 0, 0.5], ["Sb", "4e", 0.2611, 0.028, 0.7418], ["O", "4e", 0.106, 0.045, 0.2577], ["O", "4e", 0.1982, 0.6609, 0.0382], ["O", "4e", 0.4262, 0.2061, 0.0617]], "relaxed_in": "r²SCAN+U (U = 1.7 eV on Mn)", "starting_structure": "a calculated one from the Open Quantum Materials Database"}, "values": {"mean_charges_e": {"Mn": 1.56, "Os": 1.94, "Sb": 1.94, "O": -1.23}, "mean_basin_volumes_Å3": {"Mn": 10.3, "Os": 12.0, "Sb": 15.4, "O": 11.9}}, "ground_state": {"method": "r²SCAN+U", "program": "our DFT code", "energy_above_hull_meV_per_atom": 277, "magnetic_order": "ferrimagnetic"}, "notes_on_the_results": {"notes": ["The remaining notes are on the crystal's structure and ground state.", "The crystal has moments on Os, which has no U, and in our tests on such compounds the gap in r²SCAN+U was typically a third of HSE06's."]}, "run_times": {"this_property": ["Our DFT code, r²SCAN+U single point with Bader charges (20 atoms, 144 k-points, spin-polarised): 77 s on 16 vCPUs (Intel Xeon)."]}}